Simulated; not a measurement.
{"formula": "LiClO2", "space_group": "P4_2/ncm", "property": "relaxed structure and formation energy", "method": {"name": "r²SCAN+rVV10", "program": "dft", "known_error": "On layered crystals in our tests, it missed measured formation enthalpies by 0.08 eV per atom and volumes by 1.9% on average. Its competing phases and elements may have used any of our builds. Put on one zero, their energies agreed within 0.13 meV per atom in nine of ten, but about one magnetic run in fifty ended in another state."}, "notes": ["A learned potential took the relaxation's first steps, and DFT finished it. No distortion of lower symmetry was looked for, except any that an order of spins or orbitals brings, so the crystal may be unstable against one.", "The hull is built from a list of measured and predicted phases of these elements, in the same method. Most of those were relaxed by a learned potential and then loosely by DFT, which in a few left the potential's cell as it was.", "The formation energy is relative to bcc Li, Cl₂ molecules and O₂ molecules.", "Our list of phases has no other structure of this formula, so none was compared.", "The gap in r²SCAN+rVV10 is typically 20 to 30% too narrow, by our tests."], "caution": "Some of these results are doubtful; see the notes after them.", "values": {"formation_energy_eV_per_atom": -0.846, "energy_above_hull_meV_per_atom": 251, "cohesive_energy_eV_per_atom": 3.0, "band_gap_eV": 2.95, "gap_is_direct": true, "least_direct_gap_eV": 2.95, "density_g_per_cm3": 2.26, "volume_Å3_per_atom": 13.66, "magnetic_order": "none", "dimensions_of_bonding": 2, "is_polar": false, "nearest_neighbours_Å": {"Cl–O": 1.58, "Li–O": 1.95}, "neighbours": {"Li": "4 O at 1.95 Å [LiO₄ tetrahedron, angles 103 to 124°]", "Cl": "2 O at 1.58 Å (109° apart)", "O": "1 Cl at 1.58 Å and 2 Li at 1.95 Å"}, "shortest_distances_of_other_pairs_Å": {"Li–Li": 3.35}, "lowest_mixture_of_other_formulas": [{"formula": "O2", "space_group": "C2/m", "share_of_atoms": 0.5, "formation_energy_eV_per_atom": -0.068, "structure_is_from": "the Materials Project"}, {"formula": "LiCl", "space_group": "Fm-3m", "share_of_atoms": 0.5, "formation_energy_eV_per_atom": -2.126, "structure_is_from": "the Materials Project"}], "energy_above_that_mixture_meV_per_atom": 251}, "measured": ["Measured at an unlisted temperature: a = 4.722 Å and c = 10.298 Å (Smolentsev and Naumov, Acta Crystallographica C, 2005; COD 2014617). The relaxed volume is 4.8% smaller. In the measured cell, the relaxed fractional coordinates put every atom within 0.08 Å of its measured place.", "Measured: volume 14.35 Å³/atom (293 K, diffraction)."], "structure": {"origin_choice": 2, "cell": {"a": 4.737, "c": 9.741}, "sites": [["Li", "4b", 0.75, 0.25, 0.75], ["Cl", "4e", 0.25, 0.25, 0.0624], ["O", "8i", 0.0575, 0.0575, 0.1564]], "relaxed_in": "r²SCAN+rVV10", "before_relaxation": {"source": "a measured one from the Crystallography Open Database", "space_group": "P4_2/ncm", "origin_choice": 2, "cell": {"a": 4.722, "c": 10.298}, "sites": [["Li", "4b", 0.75, 0.25, 0.75], ["Cl", "4e", 0.25, 0.25, 0.0696], ["O", "8i", 0.0565, 0.0565, 0.1575]]}}, "notes_on_the_results": {"notes": ["In a separate calculation of its elastic constants at 0 K, a strain lowered the structure's energy, so it came out mechanically unstable. These values are for it undistorted.", "Through its 4 O, Li shares corners with 4 Li (Li–O–Li 119°). That count leaves out Cl.", "The strongest bonds, judged by their lengths, form layers, and the shortest contact between those is Cl–O at 2.96 Å.", "No moments survive from a start with parallel spins.", "The band gap is direct, at Γ."]}, "run_times": {"relaxation_and_ground_state": ["r²SCAN+rVV10 single point (16 atoms, 75 k-points, spin-polarised): 12 s on 4 vCPUs (AMD EPYC).", "r²SCAN+rVV10 relaxation, 2 runs (16 atoms): 7 s (192 k-points, 2 steps) and 10 s (75 k-points, 9 steps) on 16 vCPUs (AMD EPYC).", "r²SCAN+rVV10 single point with band energies (16 atoms, 75 k-points, bands at 45 k-points): 5 s on 16 vCPUs (AMD EPYC).", "r²SCAN+rVV10 single point with band energies (16 atoms, 75 k-points, bands at 3 k-points): 6 s on 4 vCPUs (AMD EPYC).", "Together these used 7.1 vCPU-minutes."]}}